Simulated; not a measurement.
{"formula": "Y2Ni2In", "space_group": "Cmmm", "property": "orbital make-up of the electronic states", "method": {"name": "r²SCAN, with Löwdin's projections of the states", "program": "our DFT code", "known_error": "In our tests on 61 crystals, our DFT code and VASP agreed within 0.05 eV on a centre and 1 point on a share nine times in ten, but another choice of orbitals often changes a share by 10 to 60% of itself, and typically moves a centre by 0.1 eV, or by 0.3 for an early metal's d and 0.7 for a metal's p."}, "notes": ["Our DFT code projects the states on free atoms' orbitals, made orthogonal by Löwdin's method, and our own script averages over energy, so counts and shares are approximate.", "A shell's centre is the mean energy of the middle 80% of its filled states, over all its element's atoms, and its marks are the means around their 10% and 90% points. Its count includes its share of the bonds, so a formally empty shell has one too.", "Energies are from the Fermi level, and states are counted down to −12 eV, or −17 for Y 4d, In 5s and In 5p. A shell may have gaps between its marks, so its centre is a mean and needn't be a level. Weight in a distant band can pull a mark far out, and the centre too.", "Densities of states are of both spins, and are converged to about 5%, except beside narrow peaks and in dips. Those at the Fermi level are averaged over about 0.1 eV, so beside a steep edge they take in its tail.", "The rest of the states lies in shells that aren't named, such as most elements' outer s, or in no orbital, as between the atoms. Most metals' empty p shells aren't projected on, so their neighbours' counts and shares take in part of that weight.", "The d shell of Y is wide enough to take in part of the neighbours' states, so its weight in the filled states and at the Fermi level can be too high.", "These states are calculated without spin–orbit coupling, which would split In 5p."], "values": {"filled_shells": {"Y 4d": {"electrons_per_atom": 2.1, "centre_eV": -2.22, "lower_mark_eV": -4.7, "upper_mark_eV": -0.4}, "Ni 3d": {"electrons_per_atom": 8.9, "centre_eV": -1.88, "lower_mark_eV": -2.8, "upper_mark_eV": -0.8}, "In 5s": {"electrons_per_atom": 1.2, "centre_eV": -5.72, "lower_mark_eV": -7.2, "upper_mark_eV": -2.8}, "In 5p": {"electrons_per_atom": 2.3, "centre_eV": -2.04, "lower_mark_eV": -4.8, "upper_mark_eV": -0.5}}, "states_at_the_fermi_level_per_eV_per_atom": 0.53, "mean_states_per_eV_per_atom_in_ranges_from_the_fermi_level": {"−1.5 to 0 eV": 1.22, "−0.3 to 0 eV": 0.55, "0 to 0.3 eV": 0.55, "0 to 1.5 eV": 0.65}, "shares_at_the_fermi_level_percent": {"Y 4d": 36, "Ni 3d": 31, "In 5p": 17, "In 5s": 2, "the rest": 15}, "states_at_the_fermi_level_per_eV_per_atom_of_its_element": {"Y 4d": 0.48, "Ni 3d": 0.41, "In 5s": 0.041, "In 5p": 0.44}}, "structure": {"cell": {"a": 3.868, "b": 14.222, "c": 3.697}, "sites": [["Y", "4i", 0, 0.1374, 0], ["Ni", "4j", 0, 0.2995, 0.5], ["In", "2c", 0.5, 0, 0.5]], "relaxed_in": "r²SCAN", "starting_structure": "a calculated one from the Materials Project"}, "ground_state": {"method": "r²SCAN", "program": "our DFT code", "energy_above_hull_meV_per_atom": 0, "magnetic_order": "none"}, "notes_on_the_results": {"notes": ["Within 1.5 eV of the Fermi level the density of states, per eV and atom and averaged over about 0.1 eV, is highest (2.59) at −1.45 eV. It stays above half of that from −2.98 to −1.02 eV. Within 1.5 eV of the Fermi level it is lowest (0.53) at the Fermi level."]}, "run_times": {"this_property": ["Our DFT code, r²SCAN single point with density of states (5 atoms, 10×10×10 k-mesh, 18×18×18 k-mesh for the density of states): 19 s on 16 vCPUs (AMD EPYC)."]}}